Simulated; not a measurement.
{"material": "amorphous Ge₃₇Te₅₆Se₇", "family": "selector and phase-change alloys", "design": {"base": "Te", "second": "Ge", "second_percent": 37, "third": "Se", "third_percent": 7, "fourth": null, "fourth_percent": 0}, "nominal_atomic_percent": {"Ge": 37.0, "Se": 7.0, "Te": 56.0}, "method": "One cell of this glass, which learned potentials quenched from the melt and DFT then relaxed. One cell's values scatter about the glass's. The melts were cooled under a load, which was chosen to bring six trial glasses near their measured densities. So fast a quench leaves more disorder than a real glass has, and the composition may really crystallise or unmix. VASP then calculated the cells in r²SCAN+rVV10 at one k-point, without spin. A cell counts as relaxed if no force is over 0.15 eV/Å. A learned potential proposes how the ions follow a strain or a field, and directions in which it slides are pinned. That can leave one cell's modulus a fifth too high. The moduli are Voigt's averages, an upper bound. Neighbours are counted within 0.4 Å of the sum of their covalent radii but not across four-membered rings, and their means are over the atoms. The mean bond length averages each kind of bond's median. The formation energy is from the elements' crystals and molecules, whose runs had their own cutoff and k-meshes, with no correction. The electrons' responses are plain r²SCAN's. The spectrum is of independent electrons on a finer mesh, with the empty bands raised by HSE06's shift. Tauc's line is fitted where α is 100,000 to 400,000 per cm. The index is at 1550 nm, from that spectrum alone. The index leaves out the defects' absorption, below the Tauc gap or under 0.25 eV in r²SCAN. A nearly gapless cell's index can be a fifth from the others'.", "check_against_measurements": {"summary": "Against measurements on chalcogenide films and glasses, this method's mean error, and its root-mean-square error in a change, were: density 3% low and 4% (32 cases, and 1 with no value); Young's modulus 14% low and 20% (32 cases); index 7% high and 11% (18 cases); dielectric constant κ 4% high and 24% (8 cases, and 2 with no value); Tauc gap 22% low and 29% (27 cases). Over amorphous materials of all sorts, they were 1% high and 2% for 50 bond lengths, and 1% high and 13% for 53 coordination numbers. Between like materials the Tauc gap did no better than predicting no change. There were too few cases to judge dielectric constant κ. No formation energy or thermal conductivity was compared.", "properties": {"density": {"bar": "met", "least_change_taken_as_resolved": "10%"}, "Young's modulus": {"bar": "missed, with an error in a change of 20%, against a bar of 13% and 44% for predicting no change", "least_change_taken_as_resolved": "22%"}, "refractive index": {"bar": "missed, with an error in a change of 11%, against a bar of 3.5% and 22% for predicting no change", "least_change_taken_as_resolved": "13%"}, "mean bond length": {"bar": "missed, with an error in a change of 2.7% among films, against a bar of 2% and 22% for predicting no change", "least_change_taken_as_resolved": "4%"}, "mean coordination number": {"bar": "missed, with an error in a change of 13% (15% among films), against a bar of 10% and 69% for predicting no change", "least_change_taken_as_resolved": "17%"}}, "failed": {"Tauc gap, between like materials": "an error in a change of 29%, against a bar of 9% and 24% for predicting no change"}}, "atoms_in_the_cell": {"Ge": 37, "Se": 7, "Te": 56}, "density_g_per_cm3": 5.35, "youngs_modulus_gpa": 22.325, "mean_coordination": 2.76, "mean_bond_length_angstrom": 2.658, "formation_energy_ev_per_atom": 0.031, "bulk_modulus_gpa": 16.517, "shear_modulus_gpa": 8.757, "failures": [], "structure_from_the_learned_potential": {"cubic_cell_side_angstrom": 14.746, "positions_angstrom": {"Ge": [[0.256, 5.946, 14.341], [10.956, 14.309, 7.397], [6.227, 9.248, 8.704], [2.127, 11.126, 3.578], [7.51, 14.461, 2.271], [7.638, 1.825, 14.632], [12.865, 9.3, 0.337], [13.454, 12.253, 3.971], [13.063, 6.335, 4.931], [6.725, 8.729, 4.143], [10.286, 13.797, 4.192], [11.314, 5.747, 1.469], [4.858, 10.681, 14.133], [12.161, 10.464, 11.889], [0.49, 6.882, 3.605], [0.108, 9.634, 6.171], [3.831, 11.717, 7.241], [4.078, 5.414, 11.7], [6.366, 2.413, 9.062], [8.988, 8.115, 6.568], [1.263, 2.645, 3.954], [0.219, 1.125, 11.398], [9.242, 1.473, 10.278], [14.297, 14.693, 1.898], [5.611, 10.619, 2.935], [6.82, 8.053, 11.166], [3.835, 10.874, 10.709], [12.08, 2.838, 7.081], [14.459, 6.256, 7.093], [0.948, 2.727, 7.296], [7.656, 4.97, 2.583], [12.788, 14.689, 10.635], [0.768, 4.345, 10.636], [0.687, 12.332, 12.215], [7.404, 13.076, 0.227], [6.403, 13.595, 9.248], [10.771, 14.428, 0.708]], "Se": [[13.396, 0.016, 4.067], [5.119, 7.289, 12.753], [10.957, 8.053, 1.269], [1.967, 6.346, 11.034], [9.326, 1.312, 1.901], [12.749, 0.887, 0.269], [5.684, 0.685, 7.629]], "Te": [[3.839, 3.483, 13.459], [9.134, 7.835, 12.632], [6.882, 1.532, 11.48], [4.952, 4.682, 9.243], [13.251, 8.23, 12.569], [11.026, 12.23, 2.037], [14.439, 8.454, 8.441], [2.807, 5.387, 0.526], [2.125, 5.19, 6.761], [8.807, 3.27, 8.299], [2.545, 5.004, 3.637], [14.434, 3.351, 12.769], [6.674, 11.603, 7.307], [11.134, 12.102, 6.081], [5.54, 1.428, 1.798], [0.341, 12.269, 9.614], [11.414, 2.193, 11.459], [2.218, 8.506, 5.06], [9.298, 9.556, 8.779], [2.188, 2.245, 9.828], [6.404, 7.42, 6.456], [10.673, 6.19, 7.017], [1.432, 1.711, 1.54], [10.39, 7.116, 9.834], [13.55, 3.354, 4.846], [5.023, 13.484, 14.083], [3.647, 9.524, 1.662], [7.711, 4.541, 14.658], [0.447, 12.211, 1.676], [9.422, 13.739, 9.444], [6.378, 10.87, 11.41], [4.34, 12.603, 4.038], [2.305, 10.303, 12.789], [7.69, 5.788, 9.701], [12.913, 9.13, 4.535], [7.636, 13.268, 4.499], [13.463, 4.736, 9.032], [13.333, 0.598, 7.94], [9.359, 13.852, 13.325], [9.645, 10.549, 12.748], [6.407, 3.075, 3.906], [0.737, 12.146, 6.042], [3.504, 13.239, 9.653], [3.411, 9.288, 8.683], [10.022, 4.973, 3.626], [9.259, 9.264, 4.284], [12.403, 11.261, 9.419], [6.078, 7.035, 2.251], [13.66, 4.623, 1.542], [13.083, 12.428, 13.305], [9.92, 1.395, 5.86], [7.505, 10.589, 0.984], [10.46, 4.272, 14.227], [1.72, 14.546, 13.082], [2.6, 1.301, 5.675], [0.489, 8.153, 1.235]]}}, "structure_relaxed_by_dft": {"cubic_cell_side_angstrom": 14.772, "positions_angstrom": {"Ge": [[0.116, 5.9, 14.525], [11.048, 14.378, 7.303], [6.317, 9.113, 8.713], [2.195, 11.04, 3.517], [7.565, 14.39, 2.289], [7.54, 1.55, 14.618], [12.735, 9.148, 0.324], [13.68, 12.389, 3.784], [12.993, 6.442, 5.103], [6.852, 8.612, 4.087], [10.468, 13.908, 4.063], [11.27, 5.575, 1.433], [4.939, 10.681, 14.135], [12.29, 10.309, 11.885], [0.413, 6.941, 3.667], [0.171, 9.799, 6.196], [4.008, 11.797, 7.23], [4.005, 5.712, 11.99], [5.493, 2.072, 8.777], [9.082, 7.933, 6.591], [1.323, 2.741, 4.108], [0.201, 1.322, 11.341], [8.85, 1.643, 9.828], [14.326, 0.135, 1.738], [5.689, 10.49, 2.883], [6.798, 7.946, 11.372], [3.918, 10.827, 10.682], [11.958, 2.894, 7.478], [14.529, 6.459, 7.154], [1.048, 2.882, 7.4], [7.624, 4.791, 2.554], [12.645, 0.28, 10.596], [0.787, 4.632, 10.929], [0.702, 12.436, 12.256], [7.415, 13.046, 0.211], [6.561, 13.381, 9.157], [10.82, 14.367, 0.591]], "Se": [[13.348, 0.098, 3.891], [5.167, 7.432, 13.147], [10.853, 7.862, 1.27], [1.84, 6.665, 11.597], [9.345, 1.228, 1.801], [12.707, 0.907, 0.051], [6.094, 0.145, 7.337]], "Te": [[3.77, 3.644, 13.616], [9.242, 7.728, 12.674], [6.69, 1.397, 11.244], [4.697, 5.372, 9.545], [13.261, 7.985, 12.625], [11.129, 12.199, 1.958], [14.587, 8.652, 8.508], [2.699, 5.528, 0.624], [2.188, 5.355, 6.795], [7.903, 3.311, 7.968], [2.6, 5.124, 3.806], [14.28, 3.426, 12.868], [6.841, 11.365, 7.255], [11.312, 12.182, 5.983], [5.495, 1.262, 1.859], [0.392, 12.41, 9.652], [11.13, 2.707, 10.505], [2.228, 8.574, 5.034], [9.367, 9.325, 8.841], [2.32, 2.63, 10.112], [6.454, 7.32, 6.392], [10.756, 5.969, 7.104], [1.359, 2.025, 1.592], [10.427, 6.919, 9.945], [13.813, 3.464, 5.263], [4.987, 13.47, 14.192], [3.732, 9.415, 1.567], [7.648, 4.312, 14.648], [0.744, 12.582, 1.62], [9.581, 13.92, 9.438], [6.471, 10.7, 11.405], [4.445, 12.39, 4.122], [2.347, 10.377, 12.768], [7.497, 5.539, 9.822], [12.928, 9.183, 4.661], [7.818, 13.208, 4.488], [13.659, 4.936, 9.146], [13.421, 0.621, 7.993], [9.342, 13.814, 13.266], [9.771, 10.45, 12.783], [6.195, 3.047, 3.913], [0.939, 12.277, 5.931], [3.632, 13.232, 9.73], [3.469, 9.333, 8.593], [9.985, 4.694, 3.544], [9.356, 9.266, 4.394], [12.445, 11.456, 9.527], [6.327, 7.003, 2.07], [13.592, 4.502, 1.731], [13.248, 12.108, 13.488], [10.063, 1.571, 5.955], [7.569, 10.514, 0.911], [10.377, 4.181, 14.109], [1.61, 14.712, 13.108], [2.811, 1.458, 5.794], [0.415, 8.191, 1.281]]}}, "run_times": ["melt and quench on a learned NEP in LAMMPS, and an anneal on PET-MAD-S 1.6, 6 runs (100 atoms): 775 to 1,205 s each on 4 vCPUs (AMD EPYC).", "r²SCAN+rVV10 relaxation in VASP, 6 runs (100 atoms): 606 to 1,478 s each on 16 vCPUs (AMD EPYC, Intel Xeon).", "r²SCAN response to a field in VASP, 4 runs (100 atoms): 1,554 to 3,648 s each on 16 vCPUs (AMD EPYC).", "r²SCAN+rVV10 force constants in VASP, 4 runs (100 atoms): 397 to 776 s each on 16 vCPUs (AMD EPYC, Intel Xeon).", "r²SCAN+rVV10 elastic constants in VASP, 6 runs (100 atoms): 849 to 1,468 s each on 16 vCPUs (AMD EPYC, Intel Xeon).", "HSE06 levels in VASP, 4 runs (100 atoms): 154 to 304 s each on 16 vCPUs (AMD EPYC).", "r²SCAN optical spectrum in VASP, 4 runs (100 atoms): 448 to 822 s each on 16 vCPUs (AMD EPYC)."]}